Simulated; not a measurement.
{"formula": "ZnGeAsP", "space_group": "Cc", "property": "relaxed structure and formation energy", "method": {"name": "r²SCAN", "program": "dft", "known_error": "On compounds other than oxides and halides in our tests, it missed measured formation enthalpies by 0.06 eV per atom and volumes by 1.6% on average. Its competing phases and elements may have used any of our builds. Put on one zero, their energies agreed within 0.13 meV per atom in nine of ten, but about one magnetic run in fifty ended in another state."}, "notes": ["A learned potential took the relaxation's first steps, and DFT finished it. No distortion of lower symmetry was looked for, except any that an order of spins or orbitals brings, so the crystal may be unstable against one.", "The hull is built from a list of measured and predicted phases of these elements, in the same method. Most of those were relaxed by a learned potential and then loosely by DFT, which in a few left the potential's cell as it was.", "The formation energy is relative to hcp Zn, diamond Ge, black As (not its usual form) and black P (measured enthalpies usually start from red P or else from white P, which lies higher).", "The gap in r²SCAN is typically 20 to 30% too narrow, by our tests."], "values": {"formation_energy_eV_per_atom": -0.256, "energy_above_hull_meV_per_atom": 3, "cohesive_energy_eV_per_atom": 3.16, "band_gap_eV": 1.15, "gap_is_direct": false, "least_direct_gap_eV": 1.21, "density_g_per_cm3": 4.79, "volume_Å3_per_atom": 21.16, "magnetic_order": "none", "dimensions_of_bonding": 3, "is_polar": true, "nearest_neighbours_Å": {"Ge–P": 2.34, "Zn–P": 2.36, "Ge–As": 2.43}, "neighbours": {"Zn": "2 P at 2.36 Å and 2 As at 2.45 Å [ZnP₂As₂ tetrahedron, angles 105 to 113°]", "Ge": "2 P at 2.34 and 2.35 Å and 2 As at 2.43 Å [GeP₂As₂ tetrahedron]", "As": "2 Ge at 2.43 Å and 2 Zn at 2.45 Å", "P": "2 Ge at 2.34 and 2.35 Å and 2 Zn at 2.36 Å"}, "shortest_distances_of_other_pairs_Å": {"Zn–Ge": 3.82, "Zn–Zn": 3.84, "Ge–Ge": 3.86}, "lowest_mixture_of_other_formulas": [{"formula": "ZnGeAs2", "space_group": "I-42d", "share_of_atoms": 0.5, "formation_energy_eV_per_atom": -0.229, "structure_is_from": "the Materials Project"}, {"formula": "ZnGeP2", "space_group": "I-42d", "share_of_atoms": 0.5, "formation_energy_eV_per_atom": -0.29, "structure_is_from": "the Materials Project"}], "energy_above_that_mixture_meV_per_atom": 3}, "structure": {"cell": {"a": 7.87, "b": 7.863, "c": 6.72, "beta": 125.5}, "sites": [["Zn", "4a", 0, 0.1345, 0], ["Ge", "4a", 0.0136, 0.3798, 0.5001], ["As", "4a", 0.1341, 0.1245, 0.7501], ["P", "4a", 0.1317, 0.3781, 0.2505]], "relaxed_in": "r²SCAN", "before_relaxation": {"source": "a calculated one from the Open Quantum Materials Database", "space_group": "Cc", "cell": {"a": 7.944, "b": 7.945, "c": 6.793, "beta": 125.5}, "sites": [["Zn", "4a", 0, 0.133, 0], ["Ge", "4a", 0.0148, 0.3819, 0.5], ["As", "4a", 0.1336, 0.1252, 0.7499], ["P", "4a", 0.1324, 0.3762, 0.2501]]}}, "notes_on_the_results": {"notes": ["Through its 2 As and 2 P, Zn shares corners with 4 Zn (Zn–P/As–Zn 108 to 109°) and 8 Ge. Through its 2 As and 2 P, Ge shares corners with 8 Zn and 4 Ge (Ge–P/As–Ge 109 to 111°).", "Another structure of this formula, one from the Materials Project in space group I2_12_12_1, lies 4 meV per atom above the crystal, which counts as a tie, and has nearly the same volume.", "No moments survive from a start with parallel spins.", "The band gap is indirect, from Γ to the zone-boundary point k = (0, 1, 0). The least direct gap lies at Γ. Here k is in the reciprocal axes of the conventional cell."]}, "run_times": {"relaxation_and_ground_state": ["The learned potential PET-MAD, first guess at the structure, which DFT may not use (8 atoms): 12 s on 4 vCPUs (AMD EPYC).", "r²SCAN single point, 2 runs (8 atoms): 10 s (60 k-points, spin-polarised) and 14 s (245 k-points) on 4 vCPUs (AMD EPYC).", "r²SCAN relaxation (8 atoms, 60 k-points, 5 steps): 11 s on 4 vCPUs (AMD EPYC).", "r²SCAN single point with band energies, 2 runs (8 atoms, 60 k-points): 9 s (bands at 19 k-points) and 17 s (bands at 115 k-points) on 4 vCPUs (AMD EPYC).", "Together these used 4.9 vCPU-minutes."]}}